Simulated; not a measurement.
{"formula": "Sc3VNi12", "space_group": "P4/mmm", "property": "electric field gradients and quadrupole couplings", "method": {"name": "r²SCAN", "program": "our DFT code", "known_error": "In our tests on 74 crystals, none a known magnet or with a U, 83 quadrupole couplings lay typically 10% from the measured ones, but small ones can be far off, and in four salts with nearly degenerate d orbitals Fe's Mössbauer splittings were mostly 1.6 to 3 times too large."}, "notes": ["The gradients are for atoms at rest. Vzz is the tensor's principal value of largest size. A coupling is the size of eQVzz/h, for the isotope's tabulated quadrupole moment Q (Stone, IAEA, INDC(NDS)-0833, 2021). A site's number counts its element's sites in the structure's order.", "The gradients are those of the magnetic state, whose order, uneven filling of the orbitals or slight distortion can give a site a gradient or an asymmetry that the structure's symmetry forbids. Where it makes a site's atoms differ, the largest is given. An NQR line leaves out the hyperfine field of that order, which would split it."], "caution": "Some of these results are doubtful; see the notes after them.", "values": {"sites": {"Sc1": {"Vzz_1e21_V_per_m2": 0.03}, "Sc2": {"Vzz_1e21_V_per_m2": -0.03}, "V": {"Vzz_1e21_V_per_m2": -0.74, "asymmetry": 0.0, "Vzz_axis": "along c", "isotope": "51V", "quadrupole_coupling_size_MHz": 0.929, "highest_NQR_line_MHz": 0.199}, "Ni1": {"Vzz_1e21_V_per_m2": -0.96, "asymmetry": 0.0, "isotope": "61Ni", "quadrupole_coupling_size_MHz": 3.76, "highest_NQR_line_MHz": 1.88}, "Ni2": {"Vzz_1e21_V_per_m2": -3.57, "asymmetry": 0.0, "isotope": "61Ni", "quadrupole_coupling_size_MHz": 14.0, "highest_NQR_line_MHz": 7.0}, "Ni3": {"Vzz_1e21_V_per_m2": -3.31, "asymmetry": 0.0, "isotope": "61Ni", "quadrupole_coupling_size_MHz": 13.0, "highest_NQR_line_MHz": 6.48}, "Ni4": {"Vzz_1e21_V_per_m2": -2.11, "asymmetry": 0.11, "isotope": "61Ni", "quadrupole_coupling_size_MHz": 8.28, "highest_NQR_line_MHz": 4.15}, "Ni5": {"Vzz_1e21_V_per_m2": -3.15, "asymmetry": 0.33, "isotope": "61Ni", "quadrupole_coupling_size_MHz": 12.3, "highest_NQR_line_MHz": 6.27}}}, "structure": {"cell": {"a": 3.631, "c": 14.523}, "sites": [["Sc", "1a", 0, 0, 0], ["Sc", "2g", 0, 0, 0.2535], ["V", "1b", 0, 0, 0.5], ["Ni", "1c", 0.5, 0.5, 0], ["Ni", "1d", 0.5, 0.5, 0.5], ["Ni", "2h", 0.5, 0.5, 0.2576], ["Ni", "4i", 0, 0.5, 0.1275], ["Ni", "4i", 0, 0.5, 0.3868]], "relaxed_in": "r²SCAN", "starting_structure": "a calculated one from the Alexandria database"}, "ground_state": {"method": "r²SCAN", "program": "our DFT code", "energy_above_hull_meV_per_atom": 20, "magnetic_order": "ferromagnetic", "kind_of_order_is_decided_in_this_method": false}, "notes_on_the_results": {"notes": ["By Löwdin's projections, V's d orbitals hold 3.96 electrons, and dxy + dx²−y² − (dxz + dyz)/2 − dz² is −0.05, with z along the axis of Vzz. These counts move charge from anions to cations, so they compare only between sites with like neighbours, and to about 0.03 electron. A positive imbalance makes Vzz more positive, but uneven p orbitals, which aren't counted, often outweigh it.", "The gradient at Ni1, Ni2, Ni3, Ni4 and Ni5 is less sure than the known error says. In our repeats of gradients over 0.3 × 10²¹ V/m² that passed our other checks, our DFT code's and VASP's sizes differed by over a quarter at 17 of 48 sites of Ni and 12 of 44 of Ir, against 4% of all others.", "At Sc1, Sc2, Ni1, Ni2, Ni3, Ni4 and Ni5, a coarser mesh of k-points may change the gradient by up to a quarter, or by 0.04 × 10²¹ V/m² where it is small.", "At Sc1 the asymmetry comes out as 0.00, and 45Sc's coupling and highest NQR line as 0.137 and 0.029 MHz. Only Vzz is given as a value, and it shows only that the gradient is near zero, since in a metal so small a one may be mostly the k-mesh's noise.", "At Sc2 the asymmetry comes out as 0.00, and 45Sc's coupling and highest NQR line as 0.154 and 0.033 MHz. Only Vzz is given as a value, and it shows only that the gradient is near zero, since in a metal so small a one may be mostly the k-mesh's noise.", "The remaining notes are on the crystal's structure and ground state.", "The magnetic order is undecided, since the lowest states are too close to rank with confidence. DFT often gives a metal weak moments that the real one lacks, so this one's may not be real."]}, "run_times": {"this_property": ["Our DFT code, r²SCAN single point with electric field gradients, 2 runs (16 atoms, spin-polarised): 60 s (484 k-points) and 2.4 min (972 k-points) on 16 vCPUs (AMD EPYC).", "Our DFT code, r²SCAN single point (16 atoms, 1,296 k-points, spin-polarised): 2.8 min on 16 vCPUs (AMD EPYC).", "Together these used 1.7 vCPU-hours."]}}